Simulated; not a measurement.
{"property": "how strain changes a hop's barrier", "host": "monoclinic ZrO2", "formula": "ZrO2", "defect": "an interstitial Ag", "symbol": "Ag_i", "method": "Plane-wave PAW DFT, in a supercell of 144 sites with one k-point away from Γ, Gaussian smearing of 0.01 eV and no symmetry, at 0 K and without vibrations, dispersion or spin–orbit coupling. The starts are the lowest form and the highest saddle of the lowest path for long-range travel that a search with elastic bands had found in r²SCAN, without strain and with an older build. r²SCAN relaxed the atoms to 0.005 eV/Å without strain, and to 0.01 at each strain of the series. The saddle, to twice those forces, came from a minimum-mode search that tested its curvature and order once but not its ends, and was mostly followed by relaxations across that mode and our own Newton steps along it. HSE06 and PBEsol each moved the atoms again, without strain. Each method has its own lattice and elastic constants, and its cutoff's middle is 570 eV in r²SCAN, 510 eV in HSE06 and 510 eV in PBEsol. Each relaxed cell was searched for lower electronic states, with an open shell's net spin held. A strained one starts from the unstrained structure and magnetic order, so another form may come lower under strain. Dipoles come from the stress less the perfect supercell's, averaged over the defect's own symmetry. Charged formation energies have Kumagai and Oba's correction, with r²SCAN's static permittivity and its slope in the strain. Their dipoles take the band edge's own slope, in place of the program's estimated offset. A barrier is a plain difference of energies.", "known_error": "This kind missed its check against measurements. The main methods missed five measured migration volumes, all small, by 93% of their mean size on average. Only one was in a host with a gap, germanium, where r²SCAN has the right sign but over twice the size. No saddle's anisotropy was checked. A migration volume can depend on the supercell's size, mostly in oxides and Ge. In r²SCAN a larger supercell changed 13 of 77 migration volumes by over 10% and 0.5 Å³, with a median of 19% among those. Ten of them were among the 32 in oxides, and two among the five in Ge.", "definitions": "Strain and stress are positive in tension. The conventional cell's a lies along x and its b in the plane of x and y, and tensors are listed as xx, yy, zz, yz, xz and xy. The elastic dipole is minus the formation energy's slope in the strain, with the atoms' chemical potentials fixed. The relaxation volume is that energy's slope in the pressure, where 1 Å³ is 6.24 meV/GPa. It's the crystal's change of volume at a fixed number of sites. An atom's listed neighbours are only its nearest, and may leave out bonds that are over about a tenth longer. A charged defect's values depend on where its electrons go, and have the Fermi level tied to the valence band's top unless they name the conduction band. Where a strain splits either edge, dipoles and slopes take its mean. The barrier is the saddle's energy over the lowest form's, which needn't lie beside it, and leaves out the defect's formation. The migration dipole is the saddle's less the mean over the lowest form's orientations, and a positive migration volume means that pressure raises the barrier. Under biaxial strain the crystal is a film on the named plane with a free face, and under uniaxial stress a bar along the named direction with free sides, both by linear elasticity.", "notes": ["Another saddle on the path lay within 0.15 eV of this one, and could become the highest under strain.", "Another path's top lay within 0.15 eV of this saddle, and could come lower under strain.", "This charge needn't be the stable one at a given Fermi level.", "All the methods share a supercell and k-point that needn't have the host's symmetry. Where an unpaired electron has nearly equal orbitals to choose from, that can pick one or turn the dipole.", "The series has no value for the saddle at a volume change of -1.5% and a biaxial strain of -2%, since its run didn't finish."], "host_crystal": {"space_group": "P2_1/c", "a_b_c_Å": {"r²SCAN": [5.153, 5.225, 5.33], "HSE06": [5.15, 5.197, 5.323], "PBEsol": [5.128, 5.211, 5.296]}, "β_in_r²SCAN_degrees": 99.4, "volume_per_atom_Å3": {"r²SCAN": 11.8, "HSE06": 11.71, "PBEsol": 11.63}, "bulk_modulus_GPa": {"r²SCAN": 176, "HSE06": 203, "PBEsol": 170}, "elastic_constants_in_r²SCAN_GPa": {"C11": 320, "C12": 175, "C13": 88, "C15": 48, "C22": 399, "C23": 166, "C25": -6, "C33": 248, "C35": 9, "C44": 86, "C46": -10, "C55": 89, "C66": 130}, "band_gap_eV": {"r²SCAN": 4.15, "HSE06": 5.3, "PBEsol": 3.59}, "gap_under_pressure_meV_per_GPa": {"r²SCAN": 0.8, "HSE06": -3.6, "PBEsol": 6.0}}, "lowest_form": {"charge": 2, "net_spin_μB": 1, "structure_in_r²SCAN": {"point_group_within_0.04_Å": "-1", "in_words": "One Ag lies between the sites, with 4 O at 2.08 to 2.09 Å, 2 Zr at 2.61 Å and 2 Zr at 3.01 Å. The host's other largest moves are Zr by 0.34 Å and Zr by 0.34 Å. The largest moments, in μB, are 0.37 on Ag, 0.15 on O, 0.15 on O and 0.14 on O.", "nearest_atoms_Å": ["Ag 0.00 0.00 0.00", "O -0.06 -0.94 1.85", "O 0.06 0.94 -1.85", "O -0.56 1.79 0.91", "O 0.56 -1.79 -0.91", "Zr -1.95 0.22 1.73", "Zr 1.95 -0.22 -1.73", "Zr -1.29 2.48 -1.10", "Zr 1.29 -2.48 1.10"]}, "Bader_charges_and_volumes_in_r²SCAN": "Ag +0.83 e and 13.1 Å³; the perfect host's O -1.34 e and 12.7 Å³; the perfect host's Zr +2.69 e and 10.0 Å³", "elastic_dipole_eV": {"r²SCAN": [9.4, 17.7, 13.2, -0.4, -5.2, -2.4], "HSE06": [10.7, 18.0, 15.7, -0.2, -5.6, -2.5], "PBEsol": [8.3, 16.6, 11.9, -0.3, -4.6, -2.2]}, "relaxation_volume_Å3": {"r²SCAN": 12.0, "HSE06": 11.9, "PBEsol": 11.3}, "relaxation_volume_with_the_Fermi_level_at_the_conduction_band_Å3": {"r²SCAN": 12.3, "HSE06": 10.8, "PBEsol": 13.2}}, "saddle": {"charge": 2, "net_spin_μB": 1, "structure_in_r²SCAN": {"point_group_within_0.04_Å": "1", "in_words": "One Ag lies between the sites, with 2 O at 1.99 to 2.12 Å, 2 O at 2.31 to 2.35 Å, 1 Zr at 2.59 Å and 1 Zr at 2.83 Å. One Zr lies between the sites, with 6 O at 1.97 to 2.26 Å. A site of Zr, which in the perfect crystal has 7 neighbours at a mean 2.16 Å, is empty, with 7 O at 2.10 to 2.51 Å from its middle. The host's other largest moves are O by 0.45 Å, O by 0.34 Å and Zr by 0.31 Å. The largest moments, in μB, are 0.32 on Ag, 0.28 on O and 0.15 on O.", "nearest_atoms_Å": ["Zr 0.42 0.96 -0.99", "Ag -0.06 -1.53 0.73", "O 1.39 1.68 0.57", "O -1.10 2.23 -1.25", "O 1.20 -0.87 -0.66", "O 1.63 2.36 -1.95", "O 0.37 -0.21 2.34", "O -1.26 -0.38 -1.48", "O 1.17 0.04 -2.91", "O -1.44 -3.18 1.56", "O -2.15 -0.75 1.45", "O -1.58 2.22 1.51", "Zr -0.96 -1.65 3.15", "Zr -2.71 -2.04 -0.12"]}, "Bader_charges_and_volumes_in_r²SCAN": "Ag +0.83 e and 13.6 Å³; Zr +2.60 e and 10.2 Å³", "elastic_dipole_eV": {"r²SCAN": [21.6, 28.9, 31.4, -2.9, -2.4, -1.7], "HSE06": [23.4, 29.3, 34.8, -3.5, -2.6, -1.4], "PBEsol": [19.7, 28.2, 29.1, -2.4, -2.0, -1.9]}, "relaxation_volume_Å3": {"r²SCAN": 25.4, "HSE06": 23.7, "PBEsol": 24.2}, "relaxation_volume_with_the_Fermi_level_at_the_conduction_band_Å3": {"r²SCAN": 25.7, "HSE06": 22.6, "PBEsol": 26.1}}, "hop": {"largest_moves_between_its_ends": "Ag by (1.3, -2.6, -0.2) Å", "barrier_eV": {"r²SCAN": 2.68, "HSE06": 2.66, "PBEsol": 2.6}, "migration_dipole_eV": {"r²SCAN": [12.2, 11.3, 18.2, -2.9, 2.8, -1.7], "HSE06": [12.8, 11.3, 19.1, -3.5, 3.0, -1.4], "PBEsol": [11.4, 11.7, 17.2, -2.4, 2.6, -1.9]}, "migration_volume_Å3": {"r²SCAN": 13.4, "HSE06": 11.9, "PBEsol": 12.9}, "slopes_of_the_barrier": {"meV_per_%_of_biaxial_strain": {"(0 0 1)": {"r²SCAN": -41, "HSE06": -48, "PBEsol": -55}}, "meV_per_%_of_strain_under_uniaxial_stress": {"[1 0 0]": {"r²SCAN": -50, "HSE06": -43, "PBEsol": -39}}}, "classical_rates_with_an_assumed_prefactor_of_1e13_per_s": {"at_400_°C": {"log10_of_hops_per_s": {"r²SCAN": -7.0, "HSE06": -6.9, "PBEsol": -6.5}, "factor_at_1_GPa_of_pressure": {"r²SCAN": 0.24, "HSE06": 0.28, "PBEsol": 0.25}, "range_of_the_methods_in_decades": 0.6}}}, "agreement_of_the_methods": "Each of the defect's volumes and slopes has 3 methods. Of the 7 that aren't close to zero, they agree on every sign, and their range is a median 13% of the largest size.", "series_in_r²SCAN": {"hydrostatic_pressure": {"volume_change_%": [-1.5, 0.0, 1.5], "pressure_GPa": [2.44, 0.0, -2.84], "lowest_form": {"mean_distance_from_Ag_to_its_4_nearest_O_Å": [2.082, 2.085, 2.088]}, "saddle": {"mean_distance_from_Ag_to_its_2_nearest_O_Å": [null, 2.054, 2.06]}, "barrier_eV": [null, 2.678, 2.456]}, "biaxial_strain_on_(0 0 1)": {"strain_%": [-2.0, -1.0, 0.0, 1.0, 2.0], "stress_GPa": [-7.99, -4.03, 0.0, 3.92, 7.67], "volume_change_per_unit_strain": 0.99, "lowest_form": {"mean_distance_from_Ag_to_its_4_nearest_O_Å": [2.088, 2.086, 2.085, 2.084, 2.084]}, "saddle": {"mean_distance_from_Ag_to_its_2_nearest_O_Å": [null, 2.047, 2.054, 2.062, 2.071]}, "barrier_eV": [null, 2.709, 2.678, 2.629, 2.567]}, "uniaxial_stress_along_[1 0 0]": {"strain_%": [-1.0, 0.0, 1.0], "stress_GPa": [-2.08, 0.0, 2.22], "volume_change_per_unit_strain": 0.52, "lowest_form": {"mean_distance_from_Ag_to_its_4_nearest_O_Å": [2.087, 2.085, 2.083]}, "saddle": {"mean_distance_from_Ag_to_its_2_nearest_O_Å": [2.055, 2.054, 2.054]}, "barrier_eV": [2.725, 2.678, 2.628]}}, "run_times": ["r²SCAN relaxation and search for lower states of the perfect supercell, in the DFT code (144 atoms): 147 s on 8 vCPUs (AMD EPYC).", "r²SCAN relaxation and search for lower states, in the DFT code (145 atoms): 315 s on 8 vCPUs (AMD EPYC).", "r²SCAN relaxations and searches for lower states under strain of the perfect supercell, in the DFT code, 3 runs (144 atoms): 333 to 593 s each on 8 vCPUs (AMD EPYC).", "r²SCAN relaxations and searches for lower states under strain, in the DFT code (145 atoms): 5,128 s on 8 vCPUs (Intel Xeon).", "r²SCAN saddle search and search for lower states, in the DFT code (145 atoms): 2,620 s on 8 vCPUs (Intel Xeon).", "r²SCAN saddle searches and searches for lower states under strain, in the DFT code (145 atoms): 10,192 s on 8 vCPUs (Intel Xeon).", "HSE06 relaxation and search for lower states of the perfect supercell, in the DFT code (144 atoms): 37 s on one H200.", "HSE06 relaxation and search for lower states, in the DFT code (145 atoms): 32 s on one H100.", "HSE06 saddle search and search for lower states, in the DFT code (145 atoms): 63 s on one H100.", "PBEsol relaxation and search for lower states of the perfect supercell, in the DFT code (144 atoms): 89 s on 8 vCPUs (AMD EPYC).", "PBEsol relaxation and search for lower states, in the DFT code (145 atoms): 209 s on 8 vCPUs (AMD EPYC 9755).", "PBEsol saddle search and search for lower states, in the DFT code (145 atoms): 1,200 s on 8 vCPUs (AMD EPYC 9755)."]}